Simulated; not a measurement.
{"formula": "CuO", "space_group": "P4_2/mmc", "property": "the optical frequencies, with the atoms that move in each", "method": {"name": "lattice dynamics at Γ, starting from the crystal as relaxed in LDA", "program": "our DFT code", "run_in": "LDA", "as_run": ["Our DFT code calculated the vibrations at Γ by perturbation theory in LDA, for the relaxed crystal."], "in_general": "The harmonic frequencies at the zone centre of the primitive cell are calculated in the ground state's own method and magnetic order, for a metal or an insulator. They leave out the longitudinal shift, anharmonicity and the rest of the zone, so they can't show that a crystal is stable. Against 15 or more crystals' measurements, r²SCAN's and HSE06's highest frequency was typically 2 or 3% off, more if soft. Our DFT code gives the force constants, or VASP the forces on displaced atoms, from which our own scripts take them. The scripts impose the crystal's symmetry and the acoustic sum rule, and find the modes."}, "notes": ["Our DFT code calculated the vibrations at Γ by perturbation theory in LDA, for the relaxed crystal."], "structure": {"cell": {"a": 2.854, "c": 5.043}, "sites": [["Cu", "2c", 0, 0.5, 0], ["O", "2e", 0, 0, 0.25]], "relaxed_in": "LDA", "starting_structure": "a measured one from the Crystallography Open Database"}, "values": {"lowest_optical_vibration_at_Γ_in_cm⁻¹": 181, "highest_vibration_at_Γ_without_the_longitudinal_shift_in_cm⁻¹": 560}, "notes_on_the_results": {"notes": ["Optical vibrations at Γ in cm⁻¹, each with the element that has the largest share of its kinetic energy: 181 (×2, 93% Cu), 304 (100% Cu), 323 (×2, 100% O), 498 (×2, 73% O), 540 (80% O), 560 (100% O).", "Each element's frequency in cm⁻¹, if one of its atoms moved in every primitive cell, all in step, with the other atoms held, as a root mean square over sites and directions: Cu 240 and O 433. That leaves out the forces between an atom and its own copies, the nearest 2.9 Å away, so an atom that moved alone could be far faster. The root mean square of all the frequencies at Γ, with the three acoustic ones as zero, is 350 cm⁻¹."]}, "run_times": {"this_calculation": ["Our DFT code, LDA DFPT Γ-point phonons with their ground state (4 atoms, 4,608 k-points): 70 s on 16 vCPUs (AMD EPYC)."]}}